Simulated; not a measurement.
{"formula": "Ca2RhPd", "space_group": "P4/mmm", "property": "optical response and colour of a metal", "method": {"name": "r²SCAN", "program": "dft", "known_error": "In our tests on 21 metals, its reflectance near 633 nm missed the measured one by 4 percentage points in the median, but by 19 to 28 in copper, TiN and AuAl₂, and in an earlier test by 38 in VN."}, "notes": ["The spectrum is that of independent particles, without local fields or spin–orbit coupling. The free electrons' damping isn't calculated, but taken as 0.1 eV. The transitions between bands are smeared by 0.1 eV, and their lifetimes, which would smooth peaks and dips, are left out.", "A reflectance is a flat surface's at normal incidence, and the colour is that of its mirror reflection in daylight. They and ε are means over polarisations. The film is free-standing and has that mean ε, and the sunlight is AM1.5G. The sphere is far smaller than the wavelength, and a value for a range is a mean over photon energy.", "The lowest plasmon is taken as the first energy at which ε₁ rises through zero with an ε₂ under 2, or under 5 if that zero is sharp. The strongest peak of energy loss can lie far higher. Over 8 eV ε₁ often grazes zero, so the plasmon can be many eV wide, and another zero could have counted. Its energy hasn't been tested against measurement."], "values": {"unscreened_plasma_energy_of_free_electrons_eV": 5.2, "least_unscreened_plasma_energy_over_polarisations_eV": 4.81, "polarisation_of_plasmon_and_onset": "along c", "lowest_plasmon_eV": 9.87, "interband_onset_eV": null, "reflectance_percent": {"450 nm": 50, "550 nm": 63, "633 nm": 67, "650 nm": 67}, "permittivity_at_633_nm": {"ε1": -10, "ε2": 11}, "interband_ε2": {"0.5 eV": 38, "0.75 eV": 41, "1 eV": 34, "1.25 eV": 23, "1.5 eV": 16, "2 eV": 9.8, "3 eV": 5.1, "5 eV": 4.7}, "plasmonic_quality_−ε1/ε2_at_633_nm": 0.93, "colour_CIELAB": {"L*": 83, "a*": 1, "b*": 11, "C*": 11}, "sunlight_absorbed_by_an_opaque_piece_percent": 33, "daylight_through_a_10_nm_film_percent": 43, "width_of_hyperbolic_range_eV": 0.0, "absorption_of_a_small_sphere_in_water_um2_per_um3": {"400 to 700 nm": 36, "700 to 1350 nm": 5.1}, "mean_interband_ε2_from_800_to_2500_nm": 31}, "structure": {"cell": {"a": 3.474, "c": 6.765}, "sites": [["Ca", "2g", 0, 0, 0.2429], ["Rh", "1c", 0.5, 0.5, 0], ["Pd", "1d", 0.5, 0.5, 0.5]], "relaxed_in": "r²SCAN", "starting_structure": "a calculated one from the Alexandria database"}, "ground_state": {"method": "r²SCAN", "program": "dft", "energy_above_hull_meV_per_atom": 77, "magnetic_order": "none"}, "notes_on_the_results": {"notes": ["The free electrons' plasma energy is 5.20 eV (4.8 across c and 5.9 along c). The plasmon is given for light polarised along c, where the crystal conducts best. That polarisation's ε₁ first rises through zero at 3.84 eV, but with an ε₂ of 3.7 that is too damped to count as a plasmon. With such a loss a zero counts only if its width is under a fifth of its energy, and this one's width is 3.71 eV. The lowest zero that is sharp, or has little loss, is the plasmon at 9.87 eV.", "Up to 8 eV, the mean ε₂ of the transitions between bands has local peaks of 41 at 0.7 eV and 6.2 at 5.6 eV. For light polarised along c, the ε₂ of the transitions between bands is already over 1 at 0.3 eV, the lowest energy that is looked at, so no onset is given. A clear window, in which it stays under 1 just above the plasmon, is looked for only where the plasmon lies under 5 eV.", "Between 0.5 and 5 eV, a small sphere of it in water absorbs with its most prominent peak at 3.44 eV, where its cross-section for each volume is 66 μm² per μm³ and ε is −1.3 + 4.3i. The sphere's plasmon needs ε₁ near −3.5 and a small ε₂.", "From 5.59 eV to 6.14 eV, ε₁ is negative for one polarisation and positive for another, and that is the widest of several such stretches. But to count as hyperbolic it has to be larger in size than ε₂ in both, and no such range is 0.05 eV wide. Within that stretch it comes nearest at 5.71 eV, where ε is 0.83 + 6.0i across c and −0.84 + 5.9i along c."]}, "run_times": {"this_property": ["r²SCAN single point with independent-particle optics (4 atoms, 810 k-points, 405-point k-mesh for the optics, 73 bands, k·p interpolation between the k-points): 29 s on 4 vCPUs (AMD EPYC)."]}}